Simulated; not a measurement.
{"material": "amorphous Hf₀.₇Zr₀.₃O₁.₄₅N₀.₃₆ on GaN", "family": "amorphous insulators on GaN and silicon carbide", "design": {"channel": "GaN", "host": "Hf", "guest": "Zr", "share": 0.3, "nitrogen": 0.2}, "what": "one cell of amorphous Hf₀.₇Zr₀.₃O₁.₄₅N₀.₃₆", "formula": "Hf26Zr11N14O53", "method": "Quenched from the melt with the learned potential PET-MAD, which also gave the vibrations, and relaxed with its cell in r²SCAN (our DFT code). The gap with vibrations is from one snapshot, so its difference from the gap at rest is noisy. A gap is at Γ. It passes over one filled level for every 20 anions, and up to as many empty ones that are spread over fewer than ten atoms. The optical permittivity is from r²SCAN in VASP.", "check_against_measurements": {"summary": "Barriers for holes were compared with 18 photoemission values from three groups, mostly of simple oxides on GaN. A change of insulator within one group's values was 0.63 eV off, against 1.03 eV for predicting no change, but among the metal oxides alone it was hardly better than predicting no change. Barriers for electrons failed the same check (1.6 eV off, no better than no change), and oxynitrides, the interface's own dipole and the other properties are unchecked.", "properties": {"barrier for holes": {"bar": "missed, with an error in a change of 0.63 eV, where 0.5 was allowed and predicting no change gives 1.03", "least_change_taken_as_resolved": "0.65 eV"}}, "failed": {"barrier for electrons": "an error in a change of 1.63 eV, against a bar of 0.50 and 1.60 for predicting no change"}}, "known_limit": "Against 12 measured cases on GaN and SiC, ten of this method's conduction edges were within about 0.8 eV, as often high as low. MgO's was about 3 eV too low, and that of an oxide of Al and Ti 1.5 eV too high. So a change in the barrier for electrons between insulators was no better than predicting none.", "caveats": ["By our own rule, a cell is partly crystallised if its cations' strongest Bragg peak is over half a perfect crystal's. Glassy ones have 0.15 to 0.4 of it, and some lie between.", "The hybrid's gaps of these glasses can miss those of real films by about 2 eV either way. Silica's is 9.9 eV against a measured 8.9 (Afanas'ev and Stesmans, 2000), and MgO's barriers on GaN are 2.3 eV for holes and 0.1 for electrons, against a measured 1.2 and 2.8 (Supardan and colleagues, 2019)."], "quench_ps": 13.8, "partly_crystallised": false, "density_g_cm3": 8.346, "optical_permittivity_zz": 5.036, "gap_ev": {"r2scan": 3.435, "hse06": 4.278, "dielectric_dependent_pbe0": 4.609, "dielectric_dependent_pbe0_with_vibrations": 4.385}, "cations": {"Hf": {"anions_around": 6.577, "median_bond_angstrom": 2.147}, "Zr": {"anions_around": 6.636, "median_bond_angstrom": 2.155}}, "largest_force_left_ev_angstrom": 0.017, "structure_from_learned_potential": {"lattice_angstrom": [[11.033, 0.0, 0.0], [0.0, 11.033, 0.0], [0.0, 0.0, 11.033]], "sites_fractional": [["O", 0.8556, 0.0934, 0.9563], ["Hf", 0.1337, 0.8075, 0.6236], ["Hf", 0.4972, 0.1739, 0.1715], ["O", 0.1493, 0.0566, 0.1015], ["Hf", 0.4341, 0.6454, 0.292], ["O", 0.2837, 0.6108, 0.9255], ["O", 0.4493, 0.2045, 0.579], ["Hf", 0.2186, 0.2582, 0.2765], ["O", 0.1926, 0.6378, 0.572], ["O", 0.795, 0.5152, 0.2771], ["Hf", 0.9817, 0.1514, 0.0868], ["O", 0.0686, 0.214, 0.9373], ["N", 0.874, 0.2749, 0.7346], ["O", 0.1533, 0.8927, 0.7839], ["Zr", 0.3025, 0.2367, 0.6863], ["Hf", 0.3031, 0.0029, 0.4328], ["O", 0.3618, 0.8285, 0.9616], ["O", 0.162, 0.7895, 0.0938], ["Hf", 0.6706, 0.6162, 0.4878], ["O", 0.1095, 0.6709, 0.7798], ["O", 0.3952, 0.6719, 0.7161], ["Hf", 0.8155, 0.1091, 0.7807], ["O", 0.7513, 0.7633, 0.4043], ["O", 0.6562, 0.9345, 0.9376], ["N", 0.626, 0.6672, 0.9034], ["O", 0.928, 0.9798, 0.1433], ["O", 0.0676, 0.9253, 0.4877], ["O", 0.1254, 0.1113, 0.3464], ["O", 0.1149, 0.2379, 0.6749], ["O", 0.8257, 0.5309, 0.5704], ["Hf", 0.4613, 0.8104, 0.6053], ["Zr", 0.5973, 0.8846, 0.3413], ["Zr", 0.1895, 0.7745, 0.9126], ["O", 0.7259, 0.84, 0.1799], ["O", 0.9496, 0.7645, 0.6026], ["N", 0.4824, 0.9675, 0.4763], ["O", 0.0448, 0.5379, 0.3461], ["Zr", 0.2528, 0.1499, 0.9653], ["O", 0.6959, 0.4381, 0.7983], ["Hf", 0.5825, 0.0777, 0.5991], ["O", 0.5999, 0.4567, 0.5833], ["O", 0.9366, 0.0666, 0.6289], ["N", 0.463, 0.8199, 0.2181], ["N", 0.3991, 0.055, 0.048], ["O", 0.2923, 0.8605, 0.5561], ["Zr", 0.2559, 0.5377, 0.7378], ["Hf", 0.5936, 0.3232, 0.9152], ["O", 0.3156, 0.0832, 0.805], ["Zr", 0.3232, 0.9103, 0.1362], ["Hf", 0.0458, 0.9509, 0.2851], ["Hf", 0.7504, 0.1653, 0.3614], ["O", 0.9057, 0.0355, 0.3806], ["Hf", 0.7715, 0.3534, 0.6076], ["Zr", 0.1314, 0.6425, 0.2152], ["N", 0.3311, 0.3847, 0.3547], ["Hf", 0.6949, 0.8076, 0.7972], ["O", 0.7079, 0.0079, 0.4682], ["O", 0.2257, 0.3768, 0.8524], ["Hf", 0.5062, 0.0559, 0.8838], ["Zr", 0.557, 0.5538, 0.744], ["N", 0.6297, 0.7113, 0.6478], ["N", 0.8749, 0.2854, 0.45], ["O", 0.1066, 0.3294, 0.4254], ["N", 0.4593, 0.5632, 0.1278], ["Hf", 0.2085, 0.4822, 0.466], ["Hf", 0.0323, 0.3401, 0.8034], ["O", 0.6255, 0.0453, 0.2379], ["O", 0.8825, 0.6399, 0.076], ["Hf", 0.331, 0.4357, 0.0179], ["O", 0.6196, 0.1527, 0.0235], ["O", 0.5204, 0.935, 0.7304], ["Hf", 0.7424, 0.0087, 0.0888], ["Hf", 0.79, 0.5639, 0.9407], ["O", 0.2776, 0.2772, 0.1008], ["Hf", 0.8312, 0.7031, 0.2345], ["Hf", 0.0475, 0.1637, 0.5148], ["Hf", 0.6143, 0.4391, 0.2025], ["O", 0.8236, 0.186, 0.1897], ["O", 0.2342, 0.1231, 0.5455], ["N", 0.4619, 0.4797, 0.8822], ["O", 0.2259, 0.8982, 0.2985], ["Hf", 0.4605, 0.6681, 0.98], ["O", 0.8455, 0.7074, 0.8178], ["N", 0.5959, 0.2821, 0.3023], ["Zr", 0.95, 0.6031, 0.6969], ["N", 0.3267, 0.4202, 0.6068], ["N", 0.6344, 0.1597, 0.7773], ["O", 0.4971, 0.3399, 0.0863], ["O", 0.3585, 0.1242, 0.2916], ["Hf", 0.9435, 0.3921, 0.3173], ["O", 0.9896, 0.7708, 0.2819], ["O", 0.665, 0.2276, 0.5263], ["O", 0.7096, 0.4281, 0.0381], ["O", 0.1854, 0.5122, 0.1143], ["Zr", 0.4857, 0.3576, 0.4556], ["O", 0.0409, 0.2959, 0.195], ["O", 0.5157, 0.7342, 0.4432], ["Zr", 0.8724, 0.9242, 0.5331], ["O", 0.0754, 0.4672, 0.6677], ["O", 0.4293, 0.2427, 0.884], ["O", 0.2614, 0.6308, 0.3394], ["O", 0.7632, 0.9472, 0.6921], ["O", 0.9368, 0.4928, 0.8573], ["N", 0.5607, 0.5255, 0.3612]]}, "structure_after_r2scan": {"lattice_angstrom": [[11.068, 0.394, -0.312], [0.394, 11.075, -0.12], [-0.312, -0.12, 10.879]], "sites_fractional": [["O", 0.8569, 0.1044, 0.9695], ["Hf", 0.1394, 0.808, 0.6242], ["Hf", 0.4931, 0.1802, 0.166], ["O", 0.1647, 0.0491, 0.0758], ["Hf", 0.4112, 0.655, 0.2923], ["O", 0.2834, 0.6122, 0.9225], ["O", 0.4555, 0.2021, 0.5761], ["Hf", 0.2163, 0.2481, 0.2739], ["O", 0.1964, 0.6371, 0.564], ["O", 0.7709, 0.5159, 0.3], ["Hf", 0.9944, 0.1511, 0.0945], ["O", 0.0696, 0.2182, 0.9397], ["N", 0.8788, 0.276, 0.7467], ["O", 0.1463, 0.897, 0.7869], ["Zr", 0.3034, 0.2417, 0.6732], ["Hf", 0.312, 0.9984, 0.4318], ["O", 0.3429, 0.8247, 0.9773], ["O", 0.123, 0.7778, 0.0932], ["Hf", 0.6616, 0.6078, 0.4834], ["O", 0.1123, 0.6757, 0.7724], ["O", 0.3959, 0.6756, 0.7143], ["Hf", 0.8279, 0.1126, 0.7878], ["O", 0.7385, 0.7533, 0.4083], ["O", 0.666, 0.9353, 0.943], ["N", 0.6278, 0.6716, 0.9086], ["O", 0.9324, 0.9864, 0.1485], ["O", 0.0706, 0.9325, 0.4919], ["O", 0.0978, 0.1123, 0.3157], ["O", 0.1158, 0.2313, 0.6683], ["O", 0.8231, 0.5299, 0.5788], ["Hf", 0.4657, 0.813, 0.6086], ["Zr", 0.5989, 0.8828, 0.3391], ["Zr", 0.1747, 0.7765, 0.9203], ["O", 0.7388, 0.8352, 0.1828], ["O", 0.9549, 0.7676, 0.6001], ["N", 0.4889, 0.9628, 0.4837], ["O", 0.0232, 0.5304, 0.3267], ["Zr", 0.2558, 0.1529, 0.9527], ["O", 0.7034, 0.4406, 0.8095], ["Hf", 0.5947, 0.0749, 0.6023], ["O", 0.6001, 0.4572, 0.5862], ["O", 0.9371, 0.0706, 0.6303], ["N", 0.4656, 0.8203, 0.2185], ["N", 0.4122, 0.0535, 0.0366], ["O", 0.2923, 0.8688, 0.5616], ["Zr", 0.2601, 0.5401, 0.7319], ["Hf", 0.6015, 0.327, 0.9174], ["O", 0.3264, 0.0906, 0.792], ["Zr", 0.3287, 0.9323, 0.1368], ["Hf", 0.0447, 0.9339, 0.2939], ["Hf", 0.7494, 0.1684, 0.3681], ["O", 0.9001, 0.0348, 0.383], ["Hf", 0.7763, 0.3544, 0.6128], ["Zr", 0.0976, 0.6192, 0.1826], ["N", 0.3194, 0.3762, 0.3503], ["Hf", 0.6972, 0.8082, 0.8024], ["O", 0.7072, 0.0058, 0.466], ["O", 0.2329, 0.3679, 0.8454], ["Hf", 0.5158, 0.0673, 0.8807], ["Zr", 0.5606, 0.5605, 0.7461], ["N", 0.6327, 0.7078, 0.6518], ["N", 0.8778, 0.2843, 0.4597], ["O", 0.0982, 0.3277, 0.4173], ["N", 0.4535, 0.5667, 0.1306], ["Hf", 0.1934, 0.4848, 0.4489], ["Hf", 0.039, 0.3419, 0.8012], ["O", 0.6345, 0.0462, 0.2376], ["O", 0.8998, 0.612, 0.1004], ["Hf", 0.3367, 0.4316, 0.0091], ["O", 0.625, 0.155, 0.0332], ["O", 0.5312, 0.9382, 0.7342], ["Hf", 0.748, 0.0047, 0.0924], ["Hf", 0.7927, 0.557, 0.9485], ["O", 0.2975, 0.2684, 0.102], ["Hf", 0.8325, 0.6924, 0.2547], ["Hf", 0.0397, 0.1611, 0.5055], ["Hf", 0.6063, 0.442, 0.2121], ["O", 0.8432, 0.2256, 0.2152], ["O", 0.2372, 0.1428, 0.5112], ["N", 0.4653, 0.483, 0.8776], ["O", 0.2294, 0.8985, 0.2961], ["Hf", 0.4576, 0.6671, 0.9821], ["O", 0.8515, 0.7096, 0.834], ["N", 0.5891, 0.2819, 0.3077], ["Zr", 0.9488, 0.61, 0.7004], ["N", 0.3241, 0.4178, 0.5994], ["N", 0.6457, 0.1648, 0.7849], ["O", 0.503, 0.3449, 0.0842], ["O", 0.3574, 0.1017, 0.2768], ["Hf", 0.9322, 0.3736, 0.3096], ["O", 0.9821, 0.7674, 0.3006], ["O", 0.6761, 0.222, 0.537], ["O", 0.7096, 0.4357, 0.049], ["O", 0.1824, 0.4986, 0.0873], ["Zr", 0.4764, 0.3592, 0.459], ["O", 0.0529, 0.3063, 0.179], ["O", 0.5075, 0.7343, 0.4434], ["Zr", 0.8748, 0.93, 0.538], ["O", 0.0758, 0.472, 0.6675], ["O", 0.4383, 0.2487, 0.8817], ["O", 0.2389, 0.6211, 0.3179], ["O", 0.7685, 0.9493, 0.6976], ["O", 0.9415, 0.4954, 0.8584], ["N", 0.533, 0.5226, 0.3676]]}, "run_times": ["r²SCAN and HSE06 on the channel's crystal in our DFT code (4 atoms): 11 s on 16 vCPUs (Intel Xeon).", "melt, quench and vibrations of the glass with PET-MAD, 6 runs (104 atoms): 1,671 to 1,793 s each on 4 vCPUs (AMD EPYC).", "r²SCAN relaxation of the glass in our DFT code, 6 runs (104 atoms): 135 to 798 s each on 16 vCPUs (AMD EPYC, Intel Xeon).", "levels of the glass in our DFT code, once with HSE06 and twice with dielectric-dependent PBE0, 6 runs (104 atoms): 417 to 1,026 s each on 16 vCPUs (AMD EPYC, Intel Xeon).", "melt and quench of the insulator on the channel with PET-MAD, 10 runs (289 atoms): 794 to 3,330 s each on 16 vCPUs (AMD EPYC, Intel Xeon).", "r²SCAN relaxation of the stack in our DFT code, 10 runs (379 atoms): 607 to 1,836 s each on 16 vCPUs (AMD EPYC, Intel Xeon)."]}